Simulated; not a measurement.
{"formula": "NbCo2Rh", "space_group": "P4/mmm", "property": "orbital make-up of the electronic states", "method": {"name": "r²SCAN, with Löwdin's projections of the states", "program": "our DFT code", "known_error": "In our tests on 61 crystals, our DFT code and VASP agreed within 0.05 eV on a centre and 1 point on a share nine times in ten, but another choice of orbitals often changes a share by 10 to 60% of itself, and typically moves a centre by 0.1 eV, or by 0.3 for an early metal's d and 0.7 for a metal's p."}, "notes": ["Our DFT code projects the states on free atoms' orbitals, made orthogonal by Löwdin's method, and our own script averages over energy, so counts and shares are approximate.", "A shell's centre is the mean energy of the middle 80% of its filled states, over all its element's atoms, and its marks are the means around their 10% and 90% points. Its count includes its share of the bonds, so a formally empty shell has one too.", "Energies are from the Fermi level, and states are counted down to −12 eV, or −17 for Nb 4d. A shell may have gaps between its marks, so its centre is a mean and needn't be a level. Weight in a distant band can pull a mark far out, and the centre too.", "Densities of states are of both spins, and are converged to about 5%, except beside narrow peaks and in dips. Those at the Fermi level are averaged over about 0.1 eV, so beside a steep edge they take in its tail.", "The rest of the states lies in shells that aren't named, such as most elements' outer s, or in no orbital, as between the atoms. Most metals' empty p shells aren't projected on, so their neighbours' counts and shares take in part of that weight.", "The remaining notes are on the crystal's structure and ground state.", "r²SCAN puts the magnetic metals Cr, Fe and Co too low in energy beside many of their compounds, so one that has been made can seem unstable, most of all where that element is among its competing phases.", "r²SCAN can give a metal moments that are too large, or that the real one lacks, and can choose the wrong order."], "values": {"filled_shells": {"Nb 4d": {"electrons_per_atom": 4.2, "centre_eV": -3.3, "lower_mark_eV": -5.3, "upper_mark_eV": -1.0}, "Co 3d": {"electrons_per_atom": 7.8, "centre_eV": -2.08, "lower_mark_eV": -4.1, "upper_mark_eV": -0.6}, "Rh 4d": {"electrons_per_atom": 8.3, "centre_eV": -3.27, "lower_mark_eV": -5.1, "upper_mark_eV": -1.0}}, "states_at_the_fermi_level_per_eV_per_atom": 0.65, "mean_states_per_eV_per_atom_in_ranges_from_the_fermi_level": {"−1.5 to 0 eV": 1.4, "−0.3 to 0 eV": 0.85, "0 to 0.3 eV": 0.43, "0 to 1.5 eV": 0.77}, "shares_at_the_fermi_level_percent": {"Co 3d": 73, "Rh 4d": 10, "Nb 4d": 8, "the rest": 9}, "states_at_the_fermi_level_per_eV_per_atom_of_its_element": {"Nb 4d": 0.21, "Co 3d": 0.95, "Rh 4d": 0.27}}, "structure": {"cell": {"a": 3.705, "c": 3.79}, "sites": [["Nb", "1a", 0, 0, 0], ["Co", "2e", 0, 0.5, 0.5], ["Rh", "1c", 0.5, 0.5, 0]], "relaxed_in": "r²SCAN", "starting_structure": "a calculated one from the Alexandria database"}, "ground_state": {"method": "r²SCAN", "program": "our DFT code", "energy_above_hull_meV_per_atom": 42, "magnetic_order": "ferromagnetic"}, "notes_on_the_results": {"notes": ["Within 1.5 eV of the Fermi level the density of states, per eV and atom and averaged over about 0.1 eV, is highest (2.05) at −1.35 eV. Within 1.5 eV of the Fermi level it is lowest (0.30) at +0.40 eV."]}, "run_times": {"this_property": ["Our DFT code, r²SCAN single point with density of states (4 atoms, 900 k-points, 5,508-point k-mesh for the density of states, spin-polarised): 2.3 min on 4 vCPUs (Intel Xeon)."]}}